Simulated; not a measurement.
{"formula": "Sc4BiPTe2", "space_group": "P2/m", "property": "Bader charges", "method": {"name": "r²SCAN, with Bader's analysis of the density", "program": "our DFT code", "known_error": "In our tests on over 100 crystals, our DFT code's and VASP's mean charges of an element differed by 0.01 e in the median, and by about 0.3 e at most, in perchlorates, where our DFT code's match a calculation with all the electrons."}, "notes": ["Sites are numbered by element in the order of the structure's list, and are given only where an element's atoms differ by 0.05 e or more.", "A Bader charge is not an oxidation state: in a salt it's usually smaller, and in an alloy it also counts how the atoms share the space.", "Our own script averages the atoms' charges, and gives any maximum of the density on a bond between two like atoms of a non-metal or metalloid to those atoms.", "Electrons between the atoms, as in an electride, count as an atom's unless the density has a maximum there.", "The values leave out spin–orbit coupling."], "values": {"mean_charges_e": {"Sc": 1.59, "Bi": -1.57, "P": -2.05, "Te": -1.36}, "charges_of_unlike_sites_e": {"Te1": -1.3, "Te2": -1.42}, "mean_basin_volumes_Å3": {"Sc": 12.1, "Bi": 38.0, "P": 30.7, "Te": 38.3}}, "structure": {"cell": {"a": 7.111, "b": 4.046, "c": 7.125, "beta": 109.13}, "sites": [["Sc", "2m", 0.2145, 0, 0.7153], ["Sc", "2n", 0.2266, 0.5, 0.2709], ["Bi", "1a", 0, 0, 0], ["P", "1f", 0, 0.5, 0.5], ["Te", "1e", 0.5, 0.5, 0], ["Te", "1g", 0.5, 0, 0.5]], "relaxed_in": "r²SCAN", "starting_structure": "a calculated one from the Alexandria database"}, "ground_state": {"method": "r²SCAN", "program": "our DFT code", "energy_above_hull_meV_per_atom": 71, "magnetic_order": "none"}, "run_times": {"this_property": ["Our DFT code, r²SCAN single point with Bader charges (8 atoms, 432 k-points): 16 s on 16 vCPUs (Intel Xeon)."]}}